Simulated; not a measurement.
{"formula": "HfO2", "space_group": "Pca2_1", "property": "a dopant's or impurity's charge states, levels and formation energy", "of": {"defect": "S on O's site", "site": ["O", "4a", 0.1329, 0.4299, 0.3604]}, "series": ["Guests on O's site in HfO2 (Pca2_1)", "S on O's site in different crystals"], "results": {"r²SCAN": {"method": {"name": "r²SCAN supercell at one k-point, searched from several starting structures in PBEsol, corrected for its size, and set against HSE06's band edges, with the energies of the states that are stable or nearly so from a larger supercell of 192 atoms", "program": "VASP 6.6.1 for the supercells and the alignment of the band edges, and our DFT code for the host's permittivities, gap in HSE06 and competing phases, with our own scripts for the search, the relaxations and the size correction", "known_error": "As it's run here, against 16 measured levels of s and p elements on a site (12 in Si or Ge), this method was 0.09 eV off on average, or 7% of the gap (34% at worst), where guessing mid-gap is 31% off. That passed our mark. It gave no value for 2 more. The tests of the method as it's run here weren't blind: the calculation, and our rules for which values count, were refined after results on those cases had been seen, though nothing was fitted to them. Formation energies were checked only for 8 interstitial 3d metals in Si, and were 0.43 eV (16%) from measured ones on average, and mostly too low.", "formation_energies": "They are VASP's, all lowered by 0.11 eV, which is our DFT code's difference from it on single points at a charge of 0, each with its own elements. That is because VASP's PAW files here are lighter."}, "values": {"host_band_gap_in_HSE06_eV": 6.08, "stable_charges": [6, 2, 0], "further_charges_may_be_stable": true, "transition_levels": [{"charges": "+6/+2", "above_valence_band_eV": 1.3, "below_conduction_band_eV": 4.78}, {"charges": "+2/0", "above_valence_band_eV": 1.84, "below_conduction_band_eV": 4.24}], "formation_energy_with_fermi_level_at_valence_band_top_eV": {"+6": -6.56, "+4": -3.77, "+3": -1.83, "+2": -1.37, "+1": 0.73, "0": 2.31}, "formation_energy_with_fermi_level_in_mid_gap_eV": 2.31, "growth_for_these_energies": {"favours_the_defect": "most", "chemical_potentials_from_elements_at_0_K_eV": {"S": 0.0, "O": -2.93}, "in_equilibrium_with": ["solid HfOS from the Materials Project"]}, "capture_of_a_carrier": {"charge_before": 2, "captures": "electron", "zero_phonon_line_eV": 3.99, "relaxation_energy_eV": 2.84, "mean_phonon_energy_meV": 47, "huang_rhys_factor": 60.2, "classical_barrier_to_nonradiative_capture_eV": 0.12, "emission_peak_if_radiative_eV": 1.15, "emission_width_at_300_K_eV": 1.01}}, "bader_charges": {"method": "Bader's partition of r²SCAN's density in our DFT code, on VASP's structures and spins, in units of e. They are usually much smaller than formal charges.", "by_the_cell's_charge": {"+6": {"guest": 2.48, "atom_that_it_replaces": -1.36, "nearest_neighbours": [{"element": "O", "count": 3, "mean_charge": -1.37, "in_the_perfect_crystal": -1.38}]}, "+2": {"guest": -0.12, "atom_that_it_replaces": -1.36, "nearest_neighbours": [{"element": "O", "count": 1, "mean_charge": -1.2, "in_the_perfect_crystal": -1.36}]}, "0": {"guest": -1.15, "atom_that_it_replaces": -1.36, "nearest_neighbours": [{"element": "Hf", "count": 3, "mean_charge": 2.64, "in_the_perfect_crystal": 2.74}, {"element": "O", "count": 5, "mean_charge": -1.36, "in_the_perfect_crystal": -1.37}]}, "−2": {"guest": -1.18, "atom_that_it_replaces": -1.36, "nearest_neighbours": [{"element": "Hf", "count": 3, "mean_charge": 2.56, "in_the_perfect_crystal": 2.74}, {"element": "O", "count": 6, "mean_charge": -1.36, "in_the_perfect_crystal": -1.37}]}, "−4": {"guest": -1.2, "atom_that_it_replaces": -1.36, "nearest_neighbours": [{"element": "Hf", "count": 3, "mean_charge": 2.4, "in_the_perfect_crystal": 2.74}, {"element": "O", "count": 5, "mean_charge": -1.37, "in_the_perfect_crystal": -1.37}]}}}, "second_code": {"method": "Our DFT code repeated the stable states in r²SCAN as single points on VASP's structures and spins, with its own PAW files and its own energies of the elements. It then searched each for a lower electronic state, with the spin free and the atoms held. The structures, the band edges, any change in a larger supercell and any hydrogen-like estimate are taken from the first calculation, so those aren't checked.", "levels_above_valence_band": {"(+6/+2)": {"VASP_eV": 1.3, "dft_eV": 1.31, "difference_as_percent_of_the_gap": 0.2}, "(+2/0)": {"VASP_eV": 1.84, "dft_eV": 1.82, "difference_as_percent_of_the_gap": -0.3}}, "formation_energy_from_the_elements_in_mid_gap": {"VASP_eV": 5.35, "dft_eV": 5.24, "difference_as_percent": -2.1}, "search_by_charge": {"+6": "It found no state more than 0.05 eV lower.", "+2": "It found no state more than 0.05 eV lower.", "0": "It found no state more than 0.05 eV lower.", "−2": "It found no state more than 0.05 eV lower.", "−4": "It found no state more than 0.05 eV lower."}}, "g0w0": {"method": "Our DFT code ran G₀W₀ from r²SCAN, without spin–orbit coupling, on the host's own cell, with a k-mesh of 3×3×3, and on the defect's closed shells, with the supercell's 96 sites and one k-point. A closed shell's quasiparticle gives the level with the atoms held, and our own code corrects that for the cell's size, taking its charge as a point. VASP's energy of the relaxation that follows is added where an electron leaves, and subtracted where one arrives. A level that takes several electrons at once is the mean of its steps. These levels weren't converged in the cell's size or checked against measurements, and a d or f level can depend strongly on the functional from which G₀W₀ starts.", "host's_gap_eV": 6.45, "levels": {"(+2/0)": {"r²SCAN's_level_as_percent_of_HSE06's_gap": 30, "G₀W₀'s_level_above_its_valence_band_eV": 1.97, "as_percent_of_its_gap": 30, "steps": [{"from_charge": 2, "to_charge": 1, "G₀W₀'s_level_with_the_atoms_held_eV": 5.15, "r²SCAN's_relaxation_energy_eV": 2.84, "change_in_a_larger_supercell_eV": 0.05}, {"from_charge": 0, "to_charge": 1, "G₀W₀'s_level_with_the_atoms_held_eV": 0.79, "r²SCAN's_relaxation_energy_eV": 0.78, "change_in_a_larger_supercell_eV": -0.01}]}}}}, "HSE06": {"method": {"name": "HSE06 supercell at one k-point, with the atoms relaxed from where r²SCAN left them after a search in PBEsol, and corrected for its size, with r²SCAN's changes of energy in a larger supercell of 192 atoms", "program": "Our DFT code, after the semilocal runs in VASP 6.6.1, with our own scripts for the search, the relaxations and the size correction", "known_error": "As it's run here, against 18 measured levels of s and p elements on a site (13 in Si or Ge), this method was 0.08 eV off on average, or 9% of the gap (36% at worst), and mostly too high, where guessing mid-gap is 32% off. That passed our mark. The tests of the method as it's run here weren't blind: the calculation, and our rules for which values count, were refined after results on those cases had been seen, though nothing was fitted to them."}, "values": {"host_band_gap_eV": 6.09, "stable_charges": null, "transition_levels": [{"charges": "+6/+2", "above_valence_band_eV": 1.44, "below_conduction_band_eV": 4.66}, {"charges": "+2/0", "above_valence_band_eV": 1.92, "below_conduction_band_eV": 4.18}, {"charges": "0/-2", "above_valence_band_eV": null, "below_conduction_band_eV": null}, {"charges": "-2/-4", "above_valence_band_eV": null, "below_conduction_band_eV": null}]}}, "DD-RSH-CAM": {"method": {"name": "DD-RSH-CAM supercell at one k-point, with the atoms relaxed from where r²SCAN left them after a search in PBEsol, and corrected for its size, with r²SCAN's changes of energy in a larger supercell of 192 atoms", "program": "Our DFT code, after the semilocal runs in VASP 6.6.1, with our own scripts for the search, the relaxations and the size correction", "known_error": "As it's run here, against 16 measured levels of s and p elements on a site (13 in Si or Ge), this method was 0.10 eV off on average, or 10% of the gap (42% at worst), and mostly too high, where guessing mid-gap is 31% off. That passed our mark. It gave no value for 2 more. The tests of the method as it's run here weren't blind: the calculation, and our rules for which values count, were refined after results on those cases had been seen, though nothing was fitted to them."}, "values": {"host_band_gap_eV": 7.12, "stable_charges": null, "transition_levels": [{"charges": "+6/+2", "above_valence_band_eV": 2.15, "below_conduction_band_eV": 4.97}, {"charges": "+2/0", "above_valence_band_eV": 2.59, "below_conduction_band_eV": 4.53}, {"charges": "0/-2", "above_valence_band_eV": null, "below_conduction_band_eV": null}, {"charges": "-2/-4", "above_valence_band_eV": null, "below_conduction_band_eV": null}]}}}, "formation_energy_from_the_elements_in_mid_gap": {"about": "The guest comes from its element at 0 K, and any atom that it replaces returns to its own, so no compound limits their chemical potentials. The Fermi level is in the middle of HSE06's gap, and each method has its own lowest charge there. The elements have r²SCAN's structures and magnetic orders in each method, but for weak moments and moves worth under 0.05 eV, and any change that r²SCAN found in a larger supercell is added in each. Unless it's noted otherwise, the r²SCAN and rev-vdW-DF2 values are VASP's, shifted by our DFT code's difference from it on single points in r²SCAN. The HSE06 value comes from the same code and supercells as its levels, with no dispersion forces. The rev-vdW-DF2 value comes from single points in VASP on r²SCAN's structures and spins, at each charge within 0.5 eV of the lowest in r²SCAN. HSE06's and rev-vdW-DF2's formation energies haven't been checked against measurements.", "r²SCAN": {"program": "VASP, shifted towards our DFT code", "charge": 0, "energy_eV": 5.24}, "HSE06": {"program": "our DFT code", "charge": 0, "energy_eV": 5.11, "by_charge_with_fermi_level_at_valence_band_top_eV": {"+6": -4.48, "+2": 1.27, "0": 5.11}}, "rev-vdW-DF2": {"program": "VASP, shifted towards our DFT code", "charge": 0, "energy_eV": 5.13}, "agreement": {"on_the_sign": "they agree", "spread_eV": 0.13, "spread_as_percent_of_the_mean_size": 3}}, "explaining_quantities": {"about": "These are for the first supercell, and the charges that came out stable, except those whose energy is only an estimate. Each functional relaxes from the last one's structure, and stops once it's predicted to gain under 8 meV more (16 in r²SCAN, after its first step), so distances may be a few hundredths of an Å off its own minimum, or still the last one's. One k-point can split bonds that should be equal, by as much as 6% for a soft centre in a narrow gap, and so a splitting of that size doesn't show a real distortion. A guest's move off its site may be false too. Orbitals are Kohn–Sham ones at the supercell's one k-point, which misses the band edges, and count from that functional's own valence-band top with no correction for the cell's charge, so they aren't transition levels. The nearest atoms needn't all be bonded.", "host_band_edges_on_r²SCAN's_structure_with_the_mean_potentials_aligned": {"r²SCAN": {"valence_band_top_eV": 0.0, "conduction_band_bottom_eV": 4.9}, "HSE06": {"valence_band_top_eV": -0.73, "conduction_band_bottom_eV": 5.36}}, "host_static_permittivity_in_r²SCAN_principal_values": [19.2, 22.0, 23.7], "r²SCAN": {"moments_and_shares": "within VASP's atomic spheres", "nearest_atoms_of_the_replaced_atom_Å": {"Hf": [2.03, 2.13, 2.14], "O": [2.53]}, "by_charge": {"+6": {"nearest_atoms_Å": {"O": [1.58, 2.28]}, "guest_off_its_site_Å": 1.45, "largest_move_of_a_host_atom_Å": 2.28, "the_cell's_moment_μB": 0, "highest_filled_orbital": {"eV": -0.12, "percent_on_the_guest": 1}, "lowest_empty_orbital": {"eV": 4.39, "percent_on_the_guest": 22}}, "+2": {"nearest_atoms_Å": {"O": [1.7], "Hf": [2.4, 2.43, 2.52]}, "guest_off_its_site_Å": 0.25, "largest_move_of_a_host_atom_Å": 0.81, "the_cell's_moment_μB": 0, "highest_filled_orbital": {"eV": 0.0, "percent_on_the_guest": 21}, "lowest_empty_orbital": {"eV": 3.82, "percent_on_the_guest": 30}}, "0": {"nearest_atoms_Å": {"Hf": [2.34, 2.39, 2.47], "O": [2.6, 2.71, 2.73, 2.81, 2.83]}, "guest_off_its_site_Å": 0.4, "largest_move_of_a_host_atom_Å": 0.35, "the_cell's_moment_μB": 0, "highest_filled_orbital": {"eV": 0.73, "percent_on_the_guest": 42}, "lowest_empty_orbital": {"eV": 4.92, "percent_on_the_guest": 0}}, "-2": {"is_settled": false, "nearest_atoms_Å": {"Hf": [2.39, 2.41, 2.48], "O": [2.65, 2.71, 2.78, 2.85, 2.86, 2.92]}, "guest_off_its_site_Å": 0.35, "largest_move_of_a_host_atom_Å": 0.67, "the_cell's_moment_μB": 0, "highest_filled_orbital": {"eV": 3.41, "percent_on_the_guest": 1}, "lowest_empty_orbital": {"eV": 4.89, "percent_on_the_guest": 0}}, "-4": {"is_settled": false, "nearest_atoms_Å": {"Hf": [2.38, 2.42, 2.54], "O": [2.66, 2.69, 2.78, 2.88, 2.9, 2.94]}, "guest_off_its_site_Å": 0.37, "largest_move_of_a_host_atom_Å": 0.63, "the_cell's_moment_μB": 0, "highest_filled_orbital": {"eV": 3.64, "percent_on_the_guest": 1}, "lowest_empty_orbital": {"eV": 4.87, "percent_on_the_guest": 0}}}}, "HSE06": {"moments_and_shares": "Hirshfeld's and Voronoi's, in our DFT code", "nearest_atoms_of_the_replaced_atom_Å": {"Hf": [2.03, 2.13, 2.14], "O": [2.52]}, "by_charge": {"+6": {"is_settled": false, "nearest_atoms_Å": {"O": [2.3]}, "guest_off_its_site_Å": 1.43, "largest_move_of_a_host_atom_Å": 2.28, "the_cell's_moment_μB": 0, "highest_filled_orbital": {"eV": -0.1, "percent_on_the_guest": 3}, "lowest_empty_orbital": {"eV": 5.64, "percent_on_the_guest": 27}}, "+2": {"is_settled": false, "nearest_atoms_Å": {"O": [1.68], "Hf": [2.4, 2.43, 2.52]}, "guest_off_its_site_Å": 0.26, "largest_move_of_a_host_atom_Å": 0.83, "the_cell's_moment_μB": 0, "highest_filled_orbital": {"eV": 0.16, "percent_on_the_guest": 34}, "lowest_empty_orbital": {"eV": 5.18, "percent_on_the_guest": 36}}, "0": {"is_settled": false, "nearest_atoms_Å": {"Hf": [2.35, 2.39, 2.47], "O": [2.59, 2.7, 2.71, 2.82, 2.82]}, "guest_off_its_site_Å": 0.42, "largest_move_of_a_host_atom_Å": 0.35, "the_cell's_moment_μB": 0, "highest_filled_orbital": {"eV": 0.96, "percent_on_the_guest": 51}, "lowest_empty_orbital": {"eV": 6.09, "percent_on_the_guest": 3}}, "-2": {"is_settled": false, "nearest_atoms_Å": {"Hf": [2.4, 2.42, 2.48], "O": [2.64, 2.71, 2.76, 2.84, 2.85, 2.93, 2.99]}, "guest_off_its_site_Å": 0.36, "largest_move_of_a_host_atom_Å": 0.68, "the_cell's_moment_μB": 0, "highest_filled_orbital": {"eV": 4.0, "percent_on_the_guest": 1}, "lowest_empty_orbital": {"eV": 6.07, "percent_on_the_guest": 2}}, "-4": {"is_settled": false, "nearest_atoms_Å": {"Hf": [2.39, 2.42, 2.54], "O": [2.65, 2.69, 2.77, 2.88, 2.88, 2.95]}, "guest_off_its_site_Å": 0.4, "largest_move_of_a_host_atom_Å": 0.65, "the_cell's_moment_μB": 0, "highest_filled_orbital": {"eV": 4.12, "percent_on_the_guest": 1}, "lowest_empty_orbital": {"eV": 6.04, "percent_on_the_guest": 2}}}}, "DD-RSH-CAM": {"moments_and_shares": "Hirshfeld's and Voronoi's, in our DFT code", "nearest_atoms_of_the_replaced_atom_Å": {"Hf": [2.03, 2.12, 2.14], "O": [2.52]}, "by_charge": {"+6": {"is_settled": false, "nearest_atoms_Å": {"O": [1.54, 1.54, 2.33]}, "guest_off_its_site_Å": 1.43, "largest_move_of_a_host_atom_Å": 2.27, "the_cell's_moment_μB": 0, "highest_filled_orbital": {"eV": -0.09, "percent_on_the_guest": 7}, "lowest_empty_orbital": {"eV": 6.77, "percent_on_the_guest": 20}}, "+2": {"is_settled": false, "nearest_atoms_Å": {"O": [1.65], "Hf": [2.4, 2.44, 2.51]}, "guest_off_its_site_Å": 0.25, "largest_move_of_a_host_atom_Å": 0.86, "the_cell's_moment_μB": 0, "highest_filled_orbital": {"eV": 0.32, "percent_on_the_guest": 40}, "lowest_empty_orbital": {"eV": 6.28, "percent_on_the_guest": 34}}, "0": {"is_settled": false, "nearest_atoms_Å": {"Hf": [2.35, 2.4, 2.47], "O": [2.59, 2.7, 2.72, 2.81, 2.82]}, "guest_off_its_site_Å": 0.42, "largest_move_of_a_host_atom_Å": 0.35, "the_cell's_moment_μB": 0, "highest_filled_orbital": {"eV": 1.13, "percent_on_the_guest": 54}, "lowest_empty_orbital": {"eV": 7.09, "percent_on_the_guest": 3}}, "-2": {"is_settled": false, "nearest_atoms_Å": {"Hf": [2.39, 2.42, 2.48], "O": [2.64, 2.71, 2.77, 2.85, 2.85, 2.94]}, "guest_off_its_site_Å": 0.36, "largest_move_of_a_host_atom_Å": 0.68, "the_cell's_moment_μB": 0, "highest_filled_orbital": {"eV": 4.39, "percent_on_the_guest": 1}, "lowest_empty_orbital": {"eV": 7.09, "percent_on_the_guest": 3}}, "-4": {"is_settled": false, "nearest_atoms_Å": {"Hf": [2.4, 2.43, 2.54], "O": [2.65, 2.69, 2.77, 2.87, 2.89, 2.96]}, "guest_off_its_site_Å": 0.39, "largest_move_of_a_host_atom_Å": 0.64, "the_cell's_moment_μB": 0, "highest_filled_orbital": {"eV": 4.51, "percent_on_the_guest": 1}, "lowest_empty_orbital": {"eV": 7.06, "percent_on_the_guest": 3}}}}}, "structure": {"host": {"relaxed_in": "r²SCAN", "relaxed_by": "our DFT code", "cell": {"a": 5.246, "b": 5.03, "c": 5.059}, "sites": [["Hf", "4a", 0.0325, 0.2329, 0], ["O", "4a", 0.1329, 0.4299, 0.3604], ["O", "4a", 0.2322, 0.9611, 0.75]], "starting_structure": "a calculated one from the Materials Project"}, "defect_in_r²SCAN": {"supercell_vectors_Å": [[10.492, 0.0, 0.0], [5.246, -10.06, 0.0], [5.246, 0.0, -10.118]], "the_16_nearest_atoms_from_the_guest_by_charge_Å": {"+6": [["O", 0.88, 0.96, -0.87], ["O", -0.61, -0.87, -1.15], ["O", 1.1, -1.04, 0.44], ["O", -1.63, -1.08, 1.17], ["O", -1.85, 1.64, -0.72], ["O", 1.65, 1.13, 1.84], ["Hf", -0.33, -2.7, 0.34], ["O", -0.88, 1.9, 1.78], ["Hf", 0.12, 0.26, -2.85], ["Hf", 2.89, 0.42, 0.36], ["Hf", -0.12, 0.45, 2.92], ["Hf", -0.36, 2.97, 0.05], ["Hf", -3.1, 0.21, 0.18], ["O", -1.99, -3.23, -0.67], ["O", -0.84, 1.87, -3.3], ["O", 3.3, 1.94, -0.79]], "+2": [["O", 1.67, 0.3, -0.13], ["Hf", -1.23, 1.89, 0.82], ["Hf", 1.67, -1.54, 0.85], ["Hf", -0.76, -1.28, -2.03], ["O", 0.49, 2.59, -0.58], ["O", 0.5, -2.59, -0.6], ["O", -2.7, 0.57, 0.01], ["O", 1.09, -0.27, 2.6], ["O", 0.95, -0.17, -2.66], ["O", -2.07, -2.1, -0.59], ["Hf", 1.82, 1.54, -1.93], ["O", -1.59, 0.59, 2.56], ["O", -1.65, 0.46, -2.61], ["O", 0.32, 2.54, 2.0], ["O", 0.34, -2.62, 1.98], ["Hf", -0.7, -1.12, 3.23]], "0": [["Hf", -0.78, 2.15, 0.5], ["Hf", 2.14, -0.95, 0.44], ["Hf", -0.36, -0.93, -2.26], ["O", 0.95, -2.24, -0.9], ["O", -2.52, 0.97, -0.24], ["O", -1.75, -1.87, -0.94], ["O", 1.54, 0.08, 2.35], ["O", -1.19, 0.98, 2.38], ["O", 0.81, -2.29, 1.67], ["O", 2.84, 0.8, -0.3], ["Hf", -0.28, -0.79, 2.87], ["O", 0.88, 2.83, -0.83], ["O", -1.88, -1.81, 1.65], ["O", 1.4, 0.12, -2.83], ["O", -1.22, 0.82, -2.82], ["Hf", -0.65, -3.14, 0.39]], "-2, not settled": [["Hf", -0.76, 2.21, 0.53], ["Hf", 2.12, -1.04, 0.45], ["Hf", -0.42, -1.02, -2.23], ["O", 0.95, -2.31, -0.87], ["O", -2.53, 0.95, -0.24], ["O", -1.73, -1.98, -0.89], ["O", 1.54, -0.04, 2.39], ["O", -1.22, 0.89, 2.42], ["O", 2.81, 0.72, -0.31], ["O", 0.79, -2.35, 1.69], ["Hf", -0.3, -0.84, 2.89], ["O", 0.82, 2.83, -0.85], ["O", 1.36, 0.05, -2.81], ["O", -1.89, -1.85, 1.67], ["O", -1.26, 0.74, -2.82], ["O", 0.82, 2.58, 1.81]], "-4, not settled": [["Hf", -0.76, 2.18, 0.57], ["Hf", 2.14, -1.02, 0.45], ["Hf", -0.34, -1.01, -2.3], ["O", 1.0, -2.31, -0.84], ["O", -2.5, 0.96, -0.26], ["O", -1.7, -2.0, -0.93], ["O", 1.58, -0.04, 2.4], ["O", -1.23, 0.87, 2.48], ["O", 2.83, 0.73, -0.3], ["O", 0.81, -2.35, 1.7], ["Hf", -0.27, -0.85, 2.89], ["O", 0.84, 2.83, -0.82], ["O", 1.45, 0.06, -2.71], ["O", -1.25, 0.79, -2.71], ["O", -1.86, -1.87, 1.64], ["O", 0.83, 2.57, 1.84]]}}}, "notes": {"on all the methods": ["Charges from +6 to −4 were calculated, in a supercell of 96 atoms whose images lie 10.5 Å apart. There, at one mean-value k-point, away from Γ, VASP relaxed 256 defect structures with PBEsol, and then, with r²SCAN, the best at each charge that the defect held. A relaxation stops, often at its first step in the second functional, once it is predicted to gain under 4 meV more in the first or 8 meV in the second (16 after its first step), and that gain is counted. One that runs out of steps may have up to 50 meV left. The size correction (after Kumagai and Oba) uses a static permittivity of 19 to 24 by axis. Of the structures in PBEsol, 88 began from random distortions on the reported site, at charges of +6, +4, +2, +1, 0, −1, −2 and −4, and three of these came to no usable end. Where PBEsol left other forms near the best there, the lowest few were relaxed in r²SCAN too. Last, ten in PBEsol began from the best structure of a nearby charge. That stage, with its finds carried to nearby charges, lowered the first supercell's own state by 0.19 eV at +4. Each of two sites of O had its own search through the charges. The numbers here are for the site O1, on which the defect costs least in r²SCAN, to within 0.1 eV, in mid-gap.", "The levels on the other site are only for information, and are from r²SCAN's energies in the first supercell, counted from HSE06's valence-band top. On O2 it costs 0.63 eV more in mid-gap, and has (+6/+4) at 1.51 eV; (+4/+2) at 1.65 eV; (+2/0) at 1.85 eV; (0/−2) at 5.26 eV; (−2/−4) at 5.45 eV.", "No charge more positive than +6 was calculated, though it may reach one, so a level may be missing, and the formation energy too high.", "An electron that might trap itself beside it wasn't sought.", "Only the nearest neighbours are listed, so longer bonds may be left out.", "An element's sites are numbered in the order in which the structure lists them.", "Every value leaves out spin–orbit coupling, which in r²SCAN narrows the host's gap by 0.05 eV (1%).", "The host was relaxed with its symmetry kept. On a coarser k-mesh that both codes took, VASP's gap with the supercell's PAW files differs from our DFT code's in HSE06 by −0.092 eV (−1.5%), and in DD-RSH-CAM by −0.169 eV (−2.4%). The conduction-band bottom is set by our DFT code's gap, so depths below it from VASP's cells would change by as much against VASP's own.", "DD-RSH-CAM's share of exact exchange comes from the electronic permittivity in r²SCAN, and wasn't made self-consistent.", "The search can still miss a lower structure. In 91 settled defects of a random sample, twelve further random starting structures at each charge that they held lowered the least energy at some Fermi level by over 0.1 eV in 11, in r²SCAN's first supercell. The median of those falls was 0.4 eV (17% of the gap), and the largest 1.9 eV. Counting unstable charges too, 27 of 424 states fell by over 0.1 eV. This record's values include no such further random structures.", "At a charge of +4, the stage with random starts replaced the search's earlier state, for a gain of under 0.5 eV. That earlier state didn't go on to any larger supercell or hybrid, where it could be the lower. ", "To scale any error here, 0.1 eV is 1.6% of this crystal's gap in HSE06. The tests and other runs of ours that the methods' notes cite mostly used earlier builds of the programs."], "on r²SCAN": ["Aligned by the mean electrostatic potential, HSE06's valence-band top lies 0.73 eV below r²SCAN's, and its conduction-band bottom 0.46 eV above r²SCAN's, whose gap is 4.90 eV with the supercell's settings. Unless it is said below, a deep level stays put while those edges move, so its depth changes by that edge's shift.", "With r²SCAN, VASP also relaxed the states that are stable or nearly so in a larger supercell, of 192 atoms whose images lie 14.3 Å apart, and corrected them likewise. That changed their energies by +0.65 eV at +6, −0.04 eV at +5, +0.23 eV at +4, −0.01 eV at +3, −0.03 eV at +2, +0.02 eV at +1, +0.01 eV at 0, 0.00 eV at −1, +0.05 eV at −2, +0.01 eV at −3 and +0.18 eV at −4. The results include those changes, while the structures and the relaxation that follows a capture are the first cell's. Any other charge takes the change of the nearest one that was repeated. Counting from the valence-band top, the first cell alone gave (+6/+2) at 1.47 eV; (+2/0) at 1.82 eV; (0/−2) at 5.38 eV; (−2/−4) at 5.67 eV. Not all of that is settled. A still larger cell might move (+6/+2) by up to as much again, either way.", "The level (+6/+2) takes more than one electron at once (negative U), and there the charge +5 lies 1.22 eV higher, +4 lies 0.20 eV higher and +3 lies 0.84 eV higher. The level (+2/0) takes more than one electron at once (negative U), and there the charge +1 lies 0.26 eV higher.", "At a charge of 0, it has 3 Hf at 2.34 to 2.47 Å and 5 O at 2.60 to 2.83 Å, where O had 3 Hf at 2.03 to 2.14 Å and 5 O at 2.52 to 2.97 Å, and lies 0.4 Å off the site. At a charge of +2, it has 1 O at 1.70 Å, where O had 3 Hf at 2.03 to 2.14 Å (of which 3 Hf are now 2.40 to 2.52 Å away), and one O atom has moved 0.8 Å towards the defect's site. At a charge of −2, it has 3 Hf at 2.39 to 2.48 Å and 6 O at 2.65 to 2.92 Å, where O had 3 Hf at 2.03 to 2.14 Å and 6 O at 2.52 to 2.97 Å, and lies 0.3 Å off the site. At a charge of −4, it has 3 Hf at 2.38 to 2.54 Å and 5 O at 2.66 to 2.90 Å, where O had 3 Hf at 2.03 to 2.14 Å and 5 O at 2.52 to 2.97 Å, and lies 0.4 Å off the site. At a charge of +6, it has 3 O at 1.57 Å, where O had 3 Hf at 2.03 to 2.14 Å (of which 3 Hf are now 2.86 to 2.99 Å away), and lies 1.4 Å off the site, and one O atom has moved 2.3 Å towards the defect's site.", "At a charge of +4 it or the atoms near it can rearrange, but the best such structure that was found misses being stable by 0.20 eV where it comes nearest: it has 2 O at 1.59 to 1.63 Å, where O had 3 Hf at 2.03 to 2.14 Å (of which 3 Hf are now 2.37 to 3.53 Å away), and lies 1.2 Å off the site, and one Hf atom has moved 0.7 Å away from the defect's site.", "At a charge of +2 the defect can capture an electron from the conduction-band bottom, which frees 3.99 eV. The atoms then move, by 6.7 amu^½ Å in mass-weighted distance, and give 2.84 eV to phonons, so the emission peaks at 1.15 eV. Of that relaxation, 0.30 eV is the correction for the cell's size, mostly for the ions' polarisation beyond it. The motion and its forces are only those within the cell. By the forces that set off that motion, the phonons' mean energy is 47 meV, and so the Huang–Rhys factor is 60. That makes the band 0.86 eV wide at half its height in the cold, and 1.01 eV at 300 K. The two states' parabolas cross 0.12 eV up, which is the classical barrier to capture without light. Any error in HSE06's gap passes into these energies. This capture is at the level (+2/+1), 2.10 eV above the valence-band top and 3.99 eV below the conduction-band bottom. That isn't among the levels above, since the state at a charge of +1 misses being stable by 0.26 eV where it comes nearest. In that state, with one unpaired electron and 48% of the atoms' spin on one S, it has 3 Hf at 2.35 to 2.49 Å and 6 O at 2.53 to 2.87 Å, where O had 3 Hf at 2.03 to 2.14 Å and 6 O at 2.52 to 2.97 Å, and lies 0.3 Å off the site. Stiff modes rule the phonons' mean energy, so the Huang–Rhys factor is a lower bound. The electron is taken from its band's edge, though by this method it first traps itself in this crystal, by 0.36 eV, which would lower the zero-phonon line by as much. In our tests of an earlier version of this method in GaN, emission peaks were 0.15 to 0.9 eV too low, or 4 to 26% of its gap.", "At a charge of +6 the correction for the cell's size is 3.1 eV. It takes the charge as a point, and hasn't been tested here at so high a charge, so what rests on that state is less sure than usual.", "At a charge of −2, but for the move of the conduction-band bottom to HSE06's, electrons are bound hardly more deeply than in the perfect crystal, if at all, and may lie on the host. So that charge isn't counted. At a charge of −4, but for the move of the conduction-band bottom to HSE06's, electrons are bound hardly more deeply than in the perfect crystal, if at all, and may lie on the host. So that charge isn't counted. Whether a charge more negative than 0 is stable isn't known, since that turns on an energy that this method can't give.", "These numbers aren't settled, and are only for information. With the Fermi level at the valence-band top, the formation energy came out at 7.82 eV at a charge of −1, 13.10 eV at −2, 19.30 eV at −3 and 24.58 eV at −4. Counted from the valence-band top, the runs put the level (0/−2) at 5.39 eV and the level (−2/−4) at 5.74 eV.", "With the Fermi level at the valence-band top, the formation energy is −4.05 eV at a charge of +5. By these runs that charge is never stable.", "O₂ is taken as no richer than at 1000 K and 1 bar, and all else is at 0 K. With the Fermi level less than 1.09 eV above the valence-band top its energy is below zero, so it would form until it had pushed the Fermi level back.", "The size correction reaches 3.1 eV in the first supercell, so the energy at a charge of +6 and +4 is less sure. HSE06 often makes so wide a gap too narrow, by a few tenths of an eV or, in the widest, by over 2 eV, so levels may lie further from one edge or both than is given, and one just inside the true gap may be missed. The edges' error also passes into the formation energies of charged states, and of those with a shallow or localised carrier.", "The chemical potentials rest on energies at 0 K in r²SCAN, by our DFT code, of the elements, the host and any competing phases, each relaxed within its symmetry and searched for lower magnetic states in small cells. Those phases were picked from lists of known and predicted crystals by earlier calculations and learned potentials' estimates, so one may have been missed. Unmeasured cells that seem to be only the host with a little of the guest weren't counted.", "The formation energy depends only on the difference between the two chemical potentials, and other pairs may give the same.", "Between the charges 0 and −2 this S's Bader charge changes by only 0.03 e, so the carriers that make that difference probably lie mostly on the host's atoms.", "Between the charges −2 and −4 this S's Bader charge changes by only 0.02 e, so the carriers that make that difference probably lie mostly on the host's atoms."], "on HSE06": ["Our DFT code then relaxed the perfect cell and eleven of the defect's structures in HSE06, on the same lattice. The perfect cell's atoms moved by up to 0.01 Å, which gained 0.01 eV, and the defect's structures were given the same moves beforehand. The valence-band top and the gap of 6.09 eV are HSE06's by our DFT code for the crystal's own cell, whose atoms were relaxed likewise, but on a k-mesh and with its symmetry kept. That widened the gap by 0.01 eV.", "The study in r²SCAN has these doubts. At a charge of −2, but for the move of the conduction-band bottom to HSE06's, electrons are bound hardly more deeply than in the perfect crystal, if at all, and may lie on the host. So that charge isn't counted. At a charge of −4, but for the move of the conduction-band bottom to HSE06's, electrons are bound hardly more deeply than in the perfect crystal, if at all, and may lie on the host. So that charge isn't counted. Whether a charge more negative than 0 is stable isn't known, since that turns on an energy that this method can't give. The hybrid started only from its structures, so a level beside a charge of −2 and −4 isn't settled here either.", "At each structure's end our DFT code searched for a lower electronic state, with the net spin free. The atoms were held in that search, so it can miss a state that is lower only once they have moved. For the states that count it found none more than 0.03 eV lower.", "With r²SCAN, VASP also relaxed the states that are stable or nearly so in a larger supercell, of 192 atoms whose images lie 14.3 Å apart, and corrected them likewise. That changed their energies by +0.65 eV at +6, −0.04 eV at +5, +0.23 eV at +4, −0.01 eV at +3, −0.03 eV at +2, +0.02 eV at +1, +0.01 eV at 0, 0.00 eV at −1, +0.05 eV at −2, +0.01 eV at −3 and +0.18 eV at −4. HSE06 wasn't run in that cell, and its energies at those charges are given the same changes. A still larger cell might move a level by up to as much again, either way. Any other charge takes the change of the nearest one that was repeated.", "As the Fermi level rises through the gap, the defect's charge seems to go from +6 to +2, then 0, then −2, then −4. (+6/+2) lies 1.44 eV above the valence-band top and 4.66 eV below the conduction-band bottom. It takes more than one electron at once (negative U), and there the charge +5 lies 1.37 eV higher, +4 lies 0.25 eV higher and +3 lies 1.00 eV higher. (+2/0) lies 1.92 eV above the valence-band top and 4.18 eV below the conduction-band bottom. It takes more than one electron at once (negative U), and there the charge +1 lies 0.44 eV higher. (0/−2) isn't settled, and came out 5.51 eV above the valence-band top and 0.59 eV below the conduction-band bottom. It takes more than one electron at once (negative U), and there the charge −1 lies 0.16 eV higher. (−2/−4) isn't settled, and came out 5.85 eV above the valence-band top and 0.25 eV below the conduction-band bottom. It takes more than one electron at once, but there the charge −3 lies 0.10 eV higher, so near that a negative U isn't shown.", "Counting from the valence-band top, the study from r²SCAN's energies, in HSE06's gap of 6.08 eV on r²SCAN's structure, has (+6/+2) at 1.30 eV; (+2/0) at 1.84 eV; (0/−2) at 5.39 eV; (−2/−4) at 5.74 eV. Not all of that study's levels are settled.", "At a charge of 0, it has 3 Hf at 2.35 to 2.47 Å and 5 O at 2.59 to 2.82 Å, where O had 3 Hf at 2.03 to 2.14 Å and 5 O at 2.52 to 2.98 Å, and lies 0.4 Å off the site. At a charge of +2, it has 1 O at 1.68 Å, where O had 3 Hf at 2.03 to 2.14 Å (of which 3 Hf are now 2.40 to 2.52 Å away), and lies 0.3 Å off the site, and one O atom has moved 0.8 Å towards the defect's site. At a charge of −2, it has 3 Hf at 2.40 to 2.48 Å and 5 O at 2.64 to 2.85 Å, where O had 3 Hf at 2.03 to 2.14 Å and 5 O at 2.52 to 2.98 Å, and lies 0.4 Å off the site. At a charge of −4, it has 3 Hf at 2.39 to 2.54 Å and 5 O at 2.65 to 2.88 Å, where O had 3 Hf at 2.03 to 2.14 Å and 5 O at 2.52 to 2.98 Å, and lies 0.4 Å off the site.", "At a charge of +4 it can rearrange, but the best such structure that was found misses being stable by 0.25 eV where it comes nearest: it has 2 O at 1.57 to 1.60 Å, where O had 3 Hf at 2.03 to 2.14 Å (of which 3 Hf are now 2.37 to 3.52 Å away), and lies 1.2 Å off the site, and one Hf atom has moved 0.7 Å away from the defect's site.", "The defect's own relaxation in HSE06 gained 0.04 eV at +6, 0.06 eV at +5, 0.04 eV at +4, 0.14 eV at +3, 0.02 eV at +2, 0.02 eV at +1, 0.01 eV at 0, 0.02 eV at −1, 0.02 eV at −2, 0.03 eV at −3 and 0.03 eV at −4.", "The following capture's numbers are only for information, and aren't settled, since one of its two states isn't counted as stable. At a charge of +2 the defect can capture an electron from the conduction-band bottom, which frees 3.74 eV. The atoms then move, by 6.6 amu^½ Å in mass-weighted distance, and give 2.89 eV to phonons, so the emission peaks at 0.85 eV. Of that relaxation, 0.31 eV is the correction for the cell's size, mostly for the ions' polarisation beyond it. The motion and its forces are only those within the cell. By the forces that set off that motion, the phonons' mean energy is 49 meV, and so the Huang–Rhys factor is 58. That makes the band 0.89 eV wide at half its height in the cold, and 1.03 eV at 300 K. The two states' parabolas cross 0.06 eV up, which is the classical barrier to capture without light. Any error in HSE06's gap passes into these energies. This capture is at the level (+2/+1), 2.36 eV above the valence-band top and 3.74 eV below the conduction-band bottom. That isn't among the levels above, since the state at a charge of +1 misses being stable by 0.44 eV where it comes nearest. In that state, with one unpaired electron and 55% of the atoms' spin on one S, it has 3 Hf at 2.36 to 2.49 Å and 6 O at 2.53 to 2.86 Å, where O had 3 Hf at 2.03 to 2.14 Å and 6 O at 2.52 to 2.98 Å, and lies 0.3 Å off the site.", "That near the conduction-band bottom, and at so high a charge, (−2/−4) may not lie in the gap at all, given the error of the correction for the cell's size. At a charge of +6 the correction for the cell's size is 2.2 eV. It takes the charge as a point, and hasn't been tested here at so high a charge, so what rests on that state is less sure than usual.", "HSE06 often makes so wide a gap too narrow, by a few tenths of an eV or, in the widest, by over 2 eV, so levels may lie further from one edge or both than is given, and one just inside the true gap may be missed."], "on DD-RSH-CAM": ["Our DFT code then relaxed the perfect cell and eleven of the defect's structures in DD-RSH-CAM, on the same lattice. The perfect cell's atoms moved by up to 0.01 Å, which gained 0.03 eV, and the defect's structures were given the same moves beforehand. The valence-band top and the gap of 7.12 eV are DD-RSH-CAM's by our DFT code for the crystal's own cell, whose atoms were relaxed likewise, but on a k-mesh and with its symmetry kept. That widened the gap by 0.03 eV. DD-RSH-CAM's share of exact exchange falls from 100% at short range to 21% at long range, which is the inverse of the crystal's electronic permittivity, and is half way between at 0.3 Å. Where a band edge is made of d levels whose shell isn't full, DD-RSH-CAM's gap can be far too wide: by 1 to 3 eV in the monoxides from MnO to NiO (Liu et al., 2020, J. Phys.: Condens. Matter 32, 015502). In our tests it is 0.7 eV too wide in TiO₂, whose shell is empty, and in LiCoO₂, whose cobalt has no moment, it is 6.5 eV where HSE06 gives 4.2.", "The study in r²SCAN has these doubts. At a charge of −2, but for the move of the conduction-band bottom to HSE06's, electrons are bound hardly more deeply than in the perfect crystal, if at all, and may lie on the host. So that charge isn't counted. At a charge of −4, but for the move of the conduction-band bottom to HSE06's, electrons are bound hardly more deeply than in the perfect crystal, if at all, and may lie on the host. So that charge isn't counted. Whether a charge more negative than 0 is stable isn't known, since that turns on an energy that this method can't give. The hybrid started only from its structures, so a level beside a charge of −2 and −4 isn't settled here either.", "At each structure's end our DFT code searched for a lower electronic state, with the net spin free. The atoms were held in that search, so it can miss a state that is lower only once they have moved. For the states that count it found none more than 0.03 eV lower.", "With r²SCAN, VASP also relaxed the states that are stable or nearly so in a larger supercell, of 192 atoms whose images lie 14.3 Å apart, and corrected them likewise. That changed their energies by +0.65 eV at +6, −0.04 eV at +5, +0.23 eV at +4, −0.01 eV at +3, −0.03 eV at +2, +0.02 eV at +1, +0.01 eV at 0, 0.00 eV at −1, +0.05 eV at −2, +0.01 eV at −3 and +0.18 eV at −4. DD-RSH-CAM wasn't run in that cell, and its energies at those charges are given the same changes. A still larger cell might move a level by up to as much again, either way. Any other charge takes the change of the nearest one that was repeated.", "As the Fermi level rises through the gap, the defect's charge seems to go from +6 to +2, then 0, then −2, then −4. (+6/+2) lies 2.15 eV above the valence-band top and 4.97 eV below the conduction-band bottom. It takes more than one electron at once (negative U), and there the charge +5 lies 1.41 eV higher, +4 lies 0.31 eV higher and +3 lies 1.06 eV higher. (+2/0) lies 2.59 eV above the valence-band top and 4.53 eV below the conduction-band bottom. It takes more than one electron at once (negative U), and there the charge +1 lies 0.52 eV higher. (0/−2) isn't settled, and came out 6.18 eV above the valence-band top and 0.94 eV below the conduction-band bottom. It takes more than one electron at once (negative U), and there the charge −1 lies 0.18 eV higher. (−2/−4) isn't settled, and came out 6.54 eV above the valence-band top and 0.59 eV below the conduction-band bottom. It takes more than one electron at once (negative U), and there the charge −3 lies 0.12 eV higher.", "Counting from the valence-band top, the study from r²SCAN's energies, in HSE06's gap of 6.1 eV, has (+6/+2) at 1.30 eV; (+2/0) at 1.84 eV; (0/−2) at 5.39 eV; (−2/−4) at 5.74 eV. That puts (+6/+2) 4.78 eV, (+2/0) 4.24 eV, (0/−2) 0.69 eV and (−2/−4) 0.35 eV below HSE06's conduction-band bottom. Not all of that study's levels are settled.", "At a charge of 0, it has 3 Hf at 2.35 to 2.47 Å and 5 O at 2.59 to 2.82 Å, where O had 3 Hf at 2.03 to 2.14 Å and 5 O at 2.52 to 2.98 Å, and lies 0.4 Å off the site. At a charge of +2, it has 1 O at 1.65 Å, where O had 3 Hf at 2.03 to 2.14 Å (of which 3 Hf are now 2.40 to 2.51 Å away), and lies 0.3 Å off the site, and one O atom has moved 0.9 Å towards the defect's site. At a charge of −2, it has 3 Hf at 2.39 to 2.48 Å and 5 O at 2.64 to 2.85 Å, where O had 3 Hf at 2.03 to 2.14 Å and 5 O at 2.52 to 2.98 Å, and lies 0.4 Å off the site. At a charge of −4, it has 3 Hf at 2.40 to 2.54 Å and 5 O at 2.65 to 2.89 Å, where O had 3 Hf at 2.03 to 2.14 Å and 5 O at 2.52 to 2.98 Å, and lies 0.4 Å off the site. At a charge of +6, it has 3 O at 1.54 Å, where O had 3 Hf at 2.03 to 2.14 Å (of which 3 Hf are now 2.84 to 2.99 Å away), and lies 1.4 Å off the site, and one O atom has moved 2.3 Å towards the defect's site.", "At a charge of +4 it can rearrange, but the best such structure that was found misses being stable by 0.31 eV where it comes nearest: it has 2 O at 1.57 Å, where O had 3 Hf at 2.03 to 2.14 Å (of which 3 Hf are now 2.37 to 3.52 Å away), and lies 1.2 Å off the site, and one Hf atom has moved 0.7 Å away from the defect's site.", "The defect's own relaxation in DD-RSH-CAM gained 0.08 eV at +6, 0.14 eV at +5, 0.06 eV at +4, 0.22 eV at +3, 0.03 eV at +2, 0.01 eV at +1, 0.01 eV at 0, 0.02 eV at −1, 0.02 eV at −2, 0.04 eV at −3 and 0.03 eV at −4.", "The following capture's numbers are only for information, and aren't settled, since one of its two states isn't counted as stable. At a charge of −2 the defect can capture a hole from the valence-band top, which frees 6.00 eV. The atoms then move, by 5.2 amu^½ Å in mass-weighted distance, and give 1.16 eV to phonons, so the emission peaks at 4.85 eV. Of that relaxation, 0.23 eV is the correction for the cell's size, mostly for the ions' polarisation beyond it. The motion and its forces are only those within the cell. By the forces that set off that motion, the phonons' mean energy is 53 meV, and so the Huang–Rhys factor is 22. That makes the band 0.58 eV wide at half its height in the cold, and 0.66 eV at 300 K. The two states' parabolas cross 5.1 eV up, which is the classical barrier to capture without light. Any error in DD-RSH-CAM's gap passes into these energies. This capture is at the level (−1/−2), 6.00 eV above the valence-band top and 1.12 eV below the conduction-band bottom. That isn't among the levels above, since the state at a charge of −1 misses being stable by 0.18 eV where it comes nearest. In that state, with one unpaired electron and 62% of the atoms' spin on three Hf, it has 3 Hf at 2.37 to 2.48 Å and 5 O at 2.62 to 2.85 Å, where O had 3 Hf at 2.03 to 2.14 Å and 5 O at 2.52 to 2.98 Å, and lies 0.4 Å off the site.", "At a charge of +6 the correction for the cell's size is 2.3 eV. It takes the charge as a point, and hasn't been tested here at so high a charge, so what rests on that state is less sure than usual."]}, "run_times": ["HSE06 single point, with a search for lower states, in our DFT code (96 atoms): 877 s on 8 vCPUs (AMD EPYC).", "HSE06 relaxation, with a search for lower states, in our DFT code, 3 runs (96 atoms): 593 to 1,912 s each on 8 vCPUs (AMD EPYC).", "HSE06 band edges of the host in our DFT code (12 atoms): 23 s on 16 vCPUs (AMD EPYC).", "HSE06 relaxation of the host's own cell in our DFT code (12 atoms): 108 s on 8 vCPUs (Intel Xeon).", "HSE06 band edges of the host in our DFT code (12 atoms): 85 s on 8 vCPUs (Intel Xeon).", "HSE06 relaxation, with a search for lower states, in our DFT code, 9 runs (96 atoms): 23 to 45 s each on one H200.", "DD-RSH-CAM single point, with a search for lower states, in our DFT code (96 atoms): 1,168 s on 8 vCPUs (AMD EPYC).", "DD-RSH-CAM relaxation, with a search for lower states, in our DFT code, 3 runs (96 atoms): 1,048 to 5,367 s each on 8 vCPUs (AMD EPYC).", "DD-RSH-CAM band edges of the host in our DFT code (12 atoms): 36 s on 16 vCPUs (AMD EPYC).", "DD-RSH-CAM relaxation of the host's own cell in our DFT code (12 atoms): 129 s on 8 vCPUs (AMD EPYC).", "DD-RSH-CAM band edges of the host in our DFT code (12 atoms): 186 s on 8 vCPUs (Intel Xeon).", "DD-RSH-CAM relaxation, with a search for lower states, in our DFT code, 9 runs (96 atoms): 35 to 71 s each on one H200.", "HSE06 single point, with a search for lower states, in our DFT code (96 atoms): 20 s on one H200.", "DD-RSH-CAM single point, with a search for lower states, in our DFT code (96 atoms): 31 s on one H200.", "HSE06 single point of a reference in our DFT code, 2 runs (2 to 32 atoms): 10 to 114 s each on 8 vCPUs (AMD EPYC).", "r²SCAN single point, with a search for lower states, in our DFT code, 6 runs (96 atoms): 85 to 243 s each on 8 vCPUs (AMD EPYC, Intel Xeon).", "r²SCAN single point of a reference in our DFT code, 2 runs (2 to 32 atoms): 9 to 12 s each on 8 vCPUs (AMD EPYC).", "G₀W₀ of the host in our DFT code (12 atoms): 14 s on 16 vCPUs (AMD EPYC).", "G₀W₀ of a doped supercell in our DFT code, 2 runs (96 atoms): 110 to 114 s each on 16 vCPUs (AMD EPYC)."]}